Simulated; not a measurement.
{"material": "amorphous Si₀.₇B₀.₃O₁.₈₅ on GaN", "family": "amorphous insulators on GaN and silicon carbide", "design": {"channel": "GaN", "host": "Si", "guest": "B", "share": 0.3, "nitrogen": 0}, "what": "one cell of amorphous Si₀.₇B₀.₃O₁.₈₅", "formula": "B12O74Si28", "method": "Quenched from the melt with the learned potential PET-MAD, which also gave the vibrations, and relaxed with its cell in r²SCAN (our DFT code). The gap with vibrations is from one snapshot, so its difference from the gap at rest is noisy. A gap is at Γ. It passes over one filled level for every 20 anions, and up to as many empty ones that are spread over fewer than ten atoms. The optical permittivity is from r²SCAN in VASP.", "check_against_measurements": {"summary": "Barriers for holes were compared with 18 photoemission values from three groups, mostly of simple oxides on GaN. A change of insulator within one group's values was 0.63 eV off, against 1.03 eV for predicting no change, but among the metal oxides alone it was hardly better than predicting no change. Barriers for electrons failed the same check (1.6 eV off, no better than no change), and oxynitrides, the interface's own dipole and the other properties are unchecked.", "properties": {"barrier for holes": {"bar": "missed, with an error in a change of 0.63 eV, where 0.5 was allowed and predicting no change gives 1.03", "least_change_taken_as_resolved": "0.65 eV"}}, "failed": {"barrier for electrons": "an error in a change of 1.63 eV, against a bar of 0.50 and 1.60 for predicting no change"}}, "known_limit": "Against 12 measured cases on GaN and SiC, ten of this method's conduction edges were within about 0.8 eV, as often high as low. MgO's was about 3 eV too low, and that of an oxide of Al and Ti 1.5 eV too high. So a change in the barrier for electrons between insulators was no better than predicting none.", "caveats": ["By our own rule, a cell is partly crystallised if its cations' strongest Bragg peak is over half a perfect crystal's. Glassy ones have 0.15 to 0.4 of it, and some lie between.", "The hybrid's gaps of these glasses can miss those of real films by about 2 eV either way. Silica's is 9.9 eV against a measured 8.9 (Afanas'ev and Stesmans, 2000), and MgO's barriers on GaN are 2.3 eV for holes and 0.1 for electrons, against a measured 1.2 and 2.8 (Supardan and colleagues, 2019)."], "quench_ps": 13.8, "partly_crystallised": false, "density_g_cm3": 2.263, "optical_permittivity_zz": 2.166, "gap_ev": {"r2scan": 6.497, "hse06": 7.66, "dielectric_dependent_pbe0": 10.661, "dielectric_dependent_pbe0_with_vibrations": 10.11}, "cations": {"B": {"anions_around": 2.917, "median_bond_angstrom": 1.367}, "Si": {"anions_around": 4.0, "median_bond_angstrom": 1.62}}, "largest_force_left_ev_angstrom": 0.021, "structure_from_learned_potential": {"lattice_angstrom": [[11.498, 0.0, 0.0], [0.0, 11.498, 0.0], [0.0, 0.0, 11.498]], "sites_fractional": [["Si", 0.4464, 0.4803, 0.5065], ["B", 0.6493, 0.9719, 0.2222], ["B", 0.9573, 0.1761, 0.1467], ["B", 0.7693, 0.6711, 0.3078], ["Si", 0.8257, 0.0124, 0.8719], ["O", 0.3661, 0.084, 0.2074], ["O", 0.0781, 0.1902, 0.9277], ["O", 0.5124, 0.928, 0.8309], ["Si", 0.0297, 0.7325, 0.7814], ["O", 0.3761, 0.7736, 0.7287], ["O", 0.7194, 0.6111, 0.6251], ["O", 0.3332, 0.222, 0.6724], ["Si", 0.5669, 0.3642, 0.2999], ["O", 0.9696, 0.2549, 0.739], ["O", 0.4564, 0.2129, 0.0468], ["O", 0.3007, 0.7431, 0.0456], ["O", 0.5788, 0.8735, 0.2401], ["O", 0.4862, 0.6673, 0.2203], ["O", 0.1877, 0.5809, 0.5903], ["B", 0.7135, 0.1088, 0.3882], ["O", 0.3318, 0.9897, 0.7045], ["Si", 0.856, 0.588, 0.6465], ["B", 0.236, 0.655, 0.094], ["Si", 0.4874, 0.144, 0.1671], ["O", 0.718, 0.619, 0.9343], ["O", 0.7701, 0.9489, 0.2001], ["Si", 0.2804, 0.1138, 0.7436], ["O", 0.0714, 0.8285, 0.6855], ["O", 0.8659, 0.2268, 0.2065], ["B", 0.1238, 0.2359, 0.0265], ["O", 0.0582, 0.9921, 0.5054], ["Si", 0.5812, 0.6495, 0.9519], ["Si", 0.6002, 0.0092, 0.7572], ["O", 0.0681, 0.2002, 0.4249], ["O", 0.2358, 0.2767, 0.0313], ["O", 0.3247, 0.501, 0.4348], ["O", 0.5712, 0.0, 0.6198], ["Si", 0.6358, 0.6718, 0.5293], ["O", 0.8809, 0.4603, 0.6965], ["Si", 0.441, 0.5557, 0.1467], ["O", 0.7797, 0.1369, 0.9197], ["Si", 0.0023, 0.728, 0.043], ["O", 0.7333, 0.968, 0.7759], ["Si", 0.2133, 0.5512, 0.7251], ["Si", 0.3468, 0.3513, 0.727], ["O", 0.8285, 0.9235, 0.9785], ["O", 0.7776, 0.1954, 0.4154], ["O", 0.5317, 0.2323, 0.2692], ["O", 0.0257, 0.783, 0.913], ["Si", 0.9815, 0.6551, 0.4175], ["Si", 0.1354, 0.0775, 0.4223], ["O", 0.7175, 0.69, 0.2024], ["O", 0.5237, 0.669, 0.8256], ["O", 0.7111, 0.3753, 0.2971], ["O", 0.4914, 0.4427, 0.2126], ["O", 0.5301, 0.3958, 0.4318], ["Si", 0.034, 0.1473, 0.8026], ["O", 0.1466, 0.0442, 0.2834], ["O", 0.3943, 0.3389, 0.8608], ["O", 0.9011, 0.6319, 0.0333], ["O", 0.9646, 0.8337, 0.1292], ["O", 0.2266, 0.8378, 0.5204], ["O", 0.3424, 0.5809, 0.7769], ["O", 0.2991, 0.8942, 0.9105], ["O", 0.5963, 0.0577, 0.15], ["O", 0.2169, 0.4105, 0.7366], ["O", 0.6177, 0.8067, 0.5656], ["O", 0.9513, 0.0632, 0.1132], ["Si", 0.8263, 0.2974, 0.3203], ["Si", 0.8667, 0.3445, 0.7696], ["Si", 0.38, 0.8957, 0.7971], ["O", 0.1423, 0.1093, 0.7238], ["O", 0.3101, 0.8909, 0.3152], ["O", 0.9051, 0.6845, 0.7364], ["O", 0.1058, 0.5968, 0.38], ["O", 0.7007, 0.6664, 0.4051], ["O", 0.3156, 0.1293, 0.8796], ["B", 0.7987, 0.5787, 0.0139], ["Si", 0.0901, 0.8601, 0.5484], ["Si", 0.3183, 0.9213, 0.4534], ["Si", 0.1871, 0.5173, 0.4643], ["O", 0.9371, 0.3566, 0.3845], ["O", 0.7734, 0.4708, 0.0622], ["O", 0.2984, 0.5615, 0.1366], ["O", 0.6534, 0.0242, 0.3591], ["O", 0.6686, 0.3236, 0.9565], ["O", 0.8656, 0.3757, 0.9083], ["O", 0.5811, 0.1416, 0.808], ["O", 0.1168, 0.6212, 0.7966], ["O", 0.5808, 0.7637, 0.0357], ["O", 0.7421, 0.2831, 0.7435], ["Si", 0.3524, 0.2417, 0.9567], ["B", 0.7677, 0.3878, 0.9779], ["B", 0.4154, 0.6727, 0.7775], ["Si", 0.6852, 0.222, 0.858], ["O", 0.4253, 0.4203, 0.6325], ["O", 0.2698, 0.0566, 0.468], ["O", 0.9253, 0.585, 0.5249], ["O", 0.8877, 0.6569, 0.312], ["O", 0.0064, 0.7842, 0.4652], ["O", 0.1172, 0.6608, 0.0935], ["O", 0.0534, 0.243, 0.123], ["B", 0.5462, 0.901, 0.557], ["B", 0.277, 0.8568, 0.0196], ["O", 0.2323, 0.932, 0.0999], ["O", 0.9512, 0.0343, 0.8135], ["B", 0.0444, 0.3164, 0.4245], ["Si", 0.8757, 0.943, 0.1103], ["Si", 0.5903, 0.7518, 0.1768], ["Si", 0.2643, 0.9884, 0.2245], ["O", 0.5121, 0.6039, 0.5266], ["O", 0.4489, 0.897, 0.4916], ["O", 0.5025, 0.5532, 0.0193], ["O", 0.127, 0.3897, 0.4658]]}, "structure_after_r2scan": {"lattice_angstrom": [[11.192, 0.089, -0.028], [0.089, 11.877, 0.034], [-0.028, 0.034, 11.594]], "sites_fractional": [["Si", 0.4525, 0.4805, 0.5056], ["B", 0.6404, 0.9775, 0.1845], ["B", 0.9644, 0.1605, 0.146], ["B", 0.7682, 0.6898, 0.3122], ["Si", 0.8359, 0.0198, 0.8603], ["O", 0.3518, 0.0857, 0.2048], ["O", 0.0701, 0.2013, 0.9195], ["O", 0.5213, 0.926, 0.8374], ["Si", 0.0283, 0.7191, 0.7799], ["O", 0.3548, 0.7832, 0.7629], ["O", 0.7136, 0.607, 0.6191], ["O", 0.3528, 0.2231, 0.674], ["Si", 0.5637, 0.3637, 0.2991], ["O", 0.9602, 0.2566, 0.729], ["O", 0.4484, 0.2212, 0.0518], ["O", 0.2969, 0.7524, 0.0459], ["O", 0.5652, 0.891, 0.2101], ["O", 0.4897, 0.6776, 0.2154], ["O", 0.1782, 0.5698, 0.5851], ["B", 0.7368, 0.0749, 0.4185], ["O", 0.333, 0.9951, 0.7219], ["Si", 0.8532, 0.5818, 0.6396], ["B", 0.2372, 0.6634, 0.0952], ["Si", 0.4698, 0.1563, 0.1739], ["O", 0.7227, 0.6188, 0.9301], ["O", 0.7611, 0.9583, 0.175], ["Si", 0.2895, 0.1228, 0.7447], ["O", 0.0704, 0.8155, 0.6884], ["O", 0.8724, 0.201, 0.2123], ["B", 0.1192, 0.241, 0.0181], ["O", 0.0565, 0.9815, 0.5162], ["Si", 0.5841, 0.6546, 0.948], ["Si", 0.6014, 0.008, 0.7584], ["O", 0.0687, 0.193, 0.4511], ["O", 0.2282, 0.2928, 0.0186], ["O", 0.3249, 0.4899, 0.4364], ["O", 0.5645, 0.995, 0.6253], ["Si", 0.6295, 0.6763, 0.5294], ["O", 0.8725, 0.4541, 0.6816], ["Si", 0.4488, 0.5648, 0.1472], ["O", 0.7879, 0.1405, 0.9083], ["Si", 0.9958, 0.7211, 0.0422], ["O", 0.7417, 0.9762, 0.766], ["Si", 0.217, 0.5466, 0.7172], ["Si", 0.3615, 0.3506, 0.7234], ["O", 0.8372, 0.9314, 0.9642], ["O", 0.7779, 0.1764, 0.417], ["O", 0.498, 0.2458, 0.2749], ["O", 0.0172, 0.7664, 0.9102], ["Si", 0.9859, 0.6546, 0.4179], ["Si", 0.1309, 0.0715, 0.4381], ["O", 0.7202, 0.7149, 0.2064], ["O", 0.5228, 0.6741, 0.8242], ["O", 0.7093, 0.3476, 0.2875], ["O", 0.5016, 0.4555, 0.2138], ["O", 0.5423, 0.4033, 0.4303], ["Si", 0.0356, 0.158, 0.7933], ["O", 0.1357, 0.046, 0.2983], ["O", 0.4059, 0.3412, 0.8588], ["O", 0.901, 0.6203, 0.0435], ["O", 0.9544, 0.8275, 0.1212], ["O", 0.2371, 0.8378, 0.5306], ["O", 0.3495, 0.5878, 0.7528], ["O", 0.3099, 0.919, 0.9372], ["O", 0.5924, 0.0818, 0.1635], ["O", 0.2287, 0.4108, 0.7323], ["O", 0.6109, 0.8012, 0.5827], ["O", 0.9634, 0.052, 0.1083], ["Si", 0.8246, 0.2705, 0.3214], ["Si", 0.8559, 0.3457, 0.7591], ["Si", 0.3804, 0.9047, 0.8179], ["O", 0.1495, 0.1305, 0.715], ["O", 0.3066, 0.8971, 0.3206], ["O", 0.9035, 0.6702, 0.7326], ["O", 0.1054, 0.5864, 0.3754], ["O", 0.6953, 0.6848, 0.4062], ["O", 0.3151, 0.1432, 0.8806], ["B", 0.7992, 0.5708, 0.0105], ["Si", 0.0948, 0.8525, 0.5547], ["Si", 0.3221, 0.9212, 0.4575], ["Si", 0.1831, 0.5053, 0.4618], ["O", 0.9328, 0.3362, 0.3845], ["O", 0.7667, 0.4661, 0.0528], ["O", 0.3032, 0.5728, 0.1362], ["O", 0.6976, 0.9795, 0.4197], ["O", 0.6648, 0.3157, 0.9547], ["O", 0.8567, 0.3819, 0.8946], ["O", 0.5785, 0.1358, 0.8098], ["O", 0.1207, 0.6123, 0.7945], ["O", 0.5848, 0.7663, 0.0284], ["O", 0.7278, 0.2855, 0.7394], ["Si", 0.3509, 0.2532, 0.9538], ["B", 0.7605, 0.386, 0.9693], ["B", 0.4094, 0.6817, 0.7808], ["Si", 0.6815, 0.2199, 0.8543], ["O", 0.4407, 0.4185, 0.6306], ["O", 0.2707, 0.0509, 0.4783], ["O", 0.9253, 0.5847, 0.5205], ["O", 0.8885, 0.6691, 0.3155], ["O", 0.02, 0.7762, 0.4666], ["O", 0.1161, 0.6639, 0.0969], ["O", 0.0564, 0.2308, 0.1187], ["B", 0.5497, 0.8997, 0.5607], ["B", 0.2731, 0.8654, 0.0338], ["O", 0.2152, 0.9274, 0.116], ["O", 0.964, 0.0408, 0.8031], ["B", 0.0419, 0.3046, 0.4325], ["Si", 0.8788, 0.9427, 0.0971], ["Si", 0.5891, 0.7635, 0.1686], ["Si", 0.2524, 0.9911, 0.2327], ["O", 0.5062, 0.6062, 0.5196], ["O", 0.4594, 0.899, 0.4828], ["O", 0.5076, 0.5625, 0.0194], ["O", 0.1236, 0.3821, 0.4644]]}, "run_times": ["r²SCAN and HSE06 on the channel's crystal in our DFT code (4 atoms): 11 s on 16 vCPUs (Intel Xeon).", "melt, quench and vibrations of the glass with PET-MAD, 6 runs (114 atoms): 1,410 to 1,624 s each on 4 vCPUs (Intel Xeon).", "r²SCAN relaxation of the glass in our DFT code, 6 runs (114 atoms): 111 to 487 s each on 16 vCPUs (AMD EPYC, Intel Xeon).", "levels of the glass in our DFT code, once with HSE06 and twice with dielectric-dependent PBE0, 6 runs (114 atoms): 190 to 343 s each on 16 vCPUs (AMD EPYC).", "melt and quench of the insulator on the channel with PET-MAD, 10 runs (308 atoms): 949 to 1,938 s each on 16 vCPUs (AMD EPYC, Intel Xeon).", "r²SCAN relaxation of the stack in our DFT code, 10 runs (398 atoms): 405 to 682 s each on 16 vCPUs (AMD EPYC, Intel Xeon)."]}